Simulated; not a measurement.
{"formula": "Rb2NaIrO6", "space_group": "Fm-3m", "property": "relaxed structure and formation energy", "method": {"name": "r²SCAN", "program": "dft", "known_error": "On oxides and halides in our tests, it missed measured formation enthalpies by 0.07 eV per atom and volumes by 1% on average. Its competing phases and elements may have used any of our builds. Put on one zero, their energies agreed within 0.13 meV per atom in nine of ten, but about one magnetic run in fifty ended in another state."}, "notes": ["A learned potential took the relaxation's first steps, and DFT finished it. No distortion of lower symmetry was looked for, except any that an order of spins or orbitals brings, so the crystal may be unstable against one.", "The values with spin–orbit coupling rest on a further run, with no atom moved. All the others leave it out.", "The hull is built from a list of measured and predicted phases of these elements, in the same method. Most of those were relaxed by a learned potential and then loosely by DFT, which in a few left the potential's cell as it was.", "In our tests the cohesive energies of 22 transition metals missed by 0.4 eV per atom on average, and a compound carries its elements' errors in proportion.", "The formation energy is relative to bcc Rb, bcc Na, fcc Ir and O₂ molecules.", "Our list of phases has no other structure of this formula, so none was compared."], "caution": "Some of these results are doubtful; see the notes after them.", "values": {"formation_energy_eV_per_atom": -1.126, "energy_above_hull_meV_per_atom": 73, "cohesive_energy_eV_per_atom": 3.8, "band_gap_eV": 0.55, "gap_is_direct": false, "least_direct_gap_eV": 0.58, "density_g_per_cm3": 5.34, "volume_Å3_per_atom": 14.99, "magnetic_order": "none", "formation_energy_with_spin_orbit_eV_per_atom": -1.13, "band_gap_with_spin_orbit_eV": 0.5, "least_direct_gap_with_spin_orbit_eV": 0.54, "dimensions_of_bonding": 3, "is_polar": false, "nearest_neighbours_Å": {"Ir–O": 1.84, "Na–O": 2.38, "Rb–O": 2.99}, "neighbours": {"Rb": "12 O at 2.99 Å [RbO₁₂ cuboctahedron]", "Na": "6 O at 2.38 Å [NaO₆ octahedron]", "Ir": "6 O at 1.84 Å [IrO₆ octahedron]", "O": "1 Ir at 1.84 Å, 1 Na at 2.38 Å and 4 Rb at 2.99 Å"}, "shortest_distances_of_other_pairs_Å": {"Rb–Na": 3.65, "Rb–Ir": 3.65}, "lowest_mixture_of_other_formulas": [{"formula": "Rb3NaIr2O9", "space_group": "P6_3/mmc", "share_of_atoms": 0.643, "formation_energy_eV_per_atom": -1.227, "structure_is_by_analogy": true}, {"formula": "RbO2", "space_group": "Immm", "share_of_atoms": 0.214, "formation_energy_eV_per_atom": -0.936, "structure_is_by_analogy": true}, {"formula": "Na4IrO5", "space_group": "P-1", "share_of_atoms": 0.143, "formation_energy_eV_per_atom": -1.471, "structure_is_by_analogy": true}], "energy_above_that_mixture_meV_per_atom": 73}, "structure": {"cell": {"a": 8.432}, "sites": [["Rb", "8c", 0.25, 0.25, 0.25], ["Na", "4a", 0, 0, 0], ["Ir", "4b", 0.5, 0.5, 0.5], ["O", "24e", 0.2819, 0, 0]], "relaxed_in": "r²SCAN", "before_relaxation": {"source": "a calculated one from the Alexandria database", "space_group": "Fm-3m", "cell": {"a": 8.596}, "sites": [["Rb", "8c", 0.25, 0.25, 0.25], ["Na", "4a", 0, 0, 0], ["Ir", "4b", 0.5, 0.5, 0.5], ["O", "24e", 0.2824, 0, 0]]}}, "notes_on_the_results": {"notes": ["With a gap as narrow as this crystal's, r²SCAN can put the wrong valley lowest, as it does in Ge.", "Through its 6 O, Na shares corners with 6 Ir. Through its 6 O, Ir shares corners with 6 Na. That count leaves out Rb.", "No moments survive from a start with parallel spins.", "The band gap is indirect, from Γ to X. The least direct gap lies at X.", "In our tests on compounds of Rh, Ir, Pd, Pt or Au with oxygen or a halogen, so narrow a gap in r²SCAN was typically 45 to 65% narrower than HSE06's, which may itself be too wide."]}, "run_times": {"relaxation_and_ground_state": ["The learned potential PET-MAD, first guess at the structure, which DFT may not use (10 atoms): 15 s on 4 vCPUs (Intel Xeon).", "r²SCAN single point, 4 runs (10 atoms): from 4 s (5×5×5 k-mesh) to 8 s (8×8×8 k-mesh) on 4 vCPUs (Intel Xeon), summing to 24 s.", "r²SCAN relaxation (10 atoms, 5×5×5 k-mesh, 5 steps): 7 s on 4 vCPUs (Intel Xeon).", "r²SCAN single point with band energies, 3 runs (10 atoms, 6×6×6 k-mesh): from 6 s (bands at 12 k-points) to 9 s (bands at 48 k-points) on 4 vCPUs (Intel Xeon), summing to 21 s.", "r²SCAN+SOC single point with band energies (10 atoms, 5×5×5 k-mesh, bands at 8 k-points): 9 s on 4 vCPUs (Intel Xeon).", "Together these used 5.1 vCPU-minutes."]}}